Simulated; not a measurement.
{"formula": "La4AgZn", "space_group": "P4/mmm", "property": "Bader charges", "method": {"name": "r²SCAN, with Bader's analysis of the density", "program": "our DFT code", "known_error": "In our tests on over 100 crystals, our DFT code's and VASP's mean charges of an element differed by 0.01 e in the median, and by about 0.3 e at most, in perchlorates, where our DFT code's match a calculation with all the electrons."}, "notes": ["Sites are numbered by element in the order of the structure's list, and are given only where an element's atoms differ by 0.05 e or more.", "A Bader charge is not an oxidation state: in a salt it's usually smaller, and in an alloy it also counts how the atoms share the space.", "Our own script averages the atoms' charges, and gives any maximum of the density on a bond between two like atoms of a non-metal or metalloid to those atoms.", "Electrons between the atoms, as in an electride, count as an atom's unless the density has a maximum there.", "The remaining notes are on the crystal's structure and ground state.", "r²SCAN can give a metal moments that are too large, or that the real one lacks, and can choose the wrong order."], "values": {"mean_charges_e": {"La": 0.68, "Ag": -1.42, "Zn": -1.32}, "charges_of_unlike_sites_e": {"La1": 0.66, "La2": 0.71}, "mean_basin_volumes_Å3": {"La": 31.1, "Ag": 32.0, "Zn": 29.1}}, "structure": {"cell": {"a": 3.831, "c": 12.644}, "sites": [["La", "2g", 0, 0, 0.3614], ["La", "2h", 0.5, 0.5, 0.148], ["Ag", "1a", 0, 0, 0], ["Zn", "1d", 0.5, 0.5, 0.5]], "relaxed_in": "r²SCAN", "starting_structure": "a calculated one from the Alexandria database"}, "ground_state": {"method": "r²SCAN", "program": "our DFT code", "energy_above_hull_meV_per_atom": 2, "magnetic_order": "ferromagnetic", "kind_of_order_is_decided_in_this_method": false}, "run_times": {"this_property": ["Our DFT code, r²SCAN single point with Bader charges (6 atoms, 484 k-points, spin-polarised): 71 s on 4 vCPUs (AMD EPYC)."]}}